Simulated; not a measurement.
{"formula": "VRh", "space_group": "P4/mmm", "property": "optical response and colour of a metal", "method": {"name": "r²SCAN", "program": "dft", "known_error": "In our tests on 21 metals, its reflectance near 633 nm missed the measured one by 4 percentage points in the median, but by 19 to 28 in copper, TiN and AuAl₂, and in an earlier test by 38 in VN."}, "notes": ["The spectrum is that of independent particles, without local fields or spin–orbit coupling. The free electrons' damping isn't calculated, but taken as 0.1 eV. The transitions between bands are smeared by 0.1 eV, and their lifetimes, which would smooth peaks and dips, are left out.", "A reflectance is a flat surface's at normal incidence, and the colour is that of its mirror reflection in daylight. They and ε are means over polarisations. The film is free-standing and has that mean ε, and the sunlight is AM1.5G. The sphere is far smaller than the wavelength, and a value for a range is a mean over photon energy.", "The lowest plasmon is taken as the first energy at which ε₁ rises through zero with an ε₂ under 2, or under 5 if that zero is sharp. The strongest peak of energy loss can lie far higher. Over 8 eV ε₁ often grazes zero, so the plasmon can be many eV wide, and another zero could have counted. Its energy hasn't been tested against measurement.", "The remaining notes are on the crystal's structure and ground state.", "A real form can lie above another if it is made at high pressure or temperature. DFT can also misrank two forms, as r²SCAN puts rutile above anatase, and hcp Co above bcc."], "values": {"unscreened_plasma_energy_of_free_electrons_eV": 7.1, "least_unscreened_plasma_energy_over_polarisations_eV": 7.03, "polarisation_of_plasmon_and_onset": "none, as they are those of the mean ε", "lowest_plasmon_eV": 11.69, "interband_onset_eV": null, "reflectance_percent": {"450 nm": 65, "550 nm": 68, "633 nm": 66, "650 nm": 65}, "permittivity_at_633_nm": {"ε1": 2.4, "ε2": 48}, "interband_ε2": {"0.5 eV": 30, "0.75 eV": 12, "1 eV": 11, "1.25 eV": 25, "1.5 eV": 40, "2 eV": 47, "3 eV": 24, "5 eV": 9.7}, "colour_CIELAB": {"L*": 86, "a*": -1, "b*": 2, "C*": 2}, "sunlight_absorbed_by_an_opaque_piece_percent": 34, "daylight_through_a_10_nm_film_percent": 9, "width_of_hyperbolic_range_eV": 0.0, "absorption_of_a_small_sphere_in_water_um2_per_um3": {"400 to 700 nm": 7.7, "700 to 1350 nm": 3.9}, "mean_interband_ε2_from_800_to_2500_nm": 21}, "structure": {"cell": {"a": 2.718, "c": 3.628}, "sites": [["V", "1a", 0, 0, 0], ["Rh", "1d", 0.5, 0.5, 0.5]], "relaxed_in": "r²SCAN", "starting_structure": "a measured one from the Crystallography Open Database"}, "ground_state": {"method": "r²SCAN", "program": "dft", "energy_above_hull_meV_per_atom": 43, "magnetic_order": "none"}, "notes_on_the_results": {"notes": ["The free electrons' plasma energy is 7.10 eV (7.1 across c and 7.0 along c). The mean ε₁ first rises through zero at 1.06 eV, but with an ε₂ of 19 that is too damped to count as a plasmon. The lowest zero that is sharp, or has little loss, is the plasmon at 11.69 eV.", "Up to 8 eV, the mean ε₂ of the transitions between bands has a local peak of 46 at 1.9 eV. It is already over 1 at 0.3 eV, the lowest energy that is looked at, so no onset is given. A clear window, in which it stays under 1 just above the plasmon, is looked for only where the plasmon lies under 5 eV.", "At 633 nm, depending on the polarisation, it reflects 68% across c and 62% along c, a contrast of 6 points.", "Between 0.5 and 5 eV, a small sphere of it in water absorbs with its most prominent peak at 1.03 eV, where its cross-section for each volume is 6.0 μm² per μm³ and ε is −9.4 + 14i for the polarisation that absorbs most. By 5 eV that cross-section has risen further, to 44. The sphere's plasmon needs ε₁ near −3.5 and a small ε₂.", "From 2.52 eV to 2.99 eV, ε₁ is negative for one polarisation and positive for another, and that is the widest of several such stretches. But to count as hyperbolic it has to be larger in size than ε₂ in both, and no such range is 0.05 eV wide. Within that stretch it comes nearest at 2.68 eV, where ε is −15 + 30i across c and 2.6 + 25i along c.", "The remaining notes are on the crystal's structure and ground state.", "The crystal lies 43 meV per atom above another structure of this formula, one from the Materials Project in space group Cmmm."]}, "run_times": {"this_property": ["r²SCAN single point with independent-particle optics (2 atoms, 2,048 k-points, 20 empty bands): 1.7 min on 4 vCPUs (AMD EPYC)."]}}